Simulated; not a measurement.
{"formula": "PdSe", "space_group": "P4_2/mbc", "property": "relaxed structure and ground state", "method": {"name": "r²SCAN-L", "program": "VASP 6.6.1", "in_general": "The crystal is relaxed with density functional theory in VASP, a plane-wave PAW code, using r²SCAN-L, a meta-GGA functional that takes the density's Laplacian in place of the orbitals' kinetic energy, with spin. DFT starts from a learned potential's guess (PET-MAD or PET-OMat) where that lies near the starting structure, and from the starting structure too where the guess goes far. A few collinear magnetic orders are tried wherever a moment survives, and the relaxation keeps the starting symmetry unless such an order lowers it. All this is at 0 K, for perfectly ordered crystals, without zero-point energy, spin–orbit coupling, a Hubbard U or long-range dispersion forces. VASP gives the energies, forces and stresses, and our own optimiser moves the atoms and the cell, with the stress corrected for the finite cutoff. With moments it converges badly in VASP at these settings. In our tests on 16 small magnets a tenth of its runs failed, and only four crystals had a result after four or more hours on 16 CPUs. Four elements that it doesn't take here converged in it to energies that seem too low by over 0.1 eV per atom, and a compound could do the same.", "caveats": ["In our tests this functional took one or more elements, which it isn't run on, to energies that seem too low by over 0.1 eV per atom. A compound could do the same."]}, "values": {"volume_Å3_per_atom": 20.5, "density_g_per_cm3": 7.51, "formation_energy_eV_per_atom": -0.356, "band_gap_eV": 0.27, "least_direct_gap_eV": 0.42, "magnetic_order": "none"}, "structure": {"cell": {"a": 11.767, "c": 7.105}, "sites": [["Pd", "8g", 0.1127, 0.6127, 0.25], ["Pd", "8h", 0.0449, 0.1303, 0], ["Pd", "8h", 0.2321, 0.3576, 0], ["Se", "8g", 0.4032, 0.9032, 0.25], ["Se", "16i", 0.11, 0.8228, 0.2251]], "relaxed_in": "r²SCAN-L", "starting_structure": "a measured one from the Crystallography Open Database", "before_relaxation": {"space_group": "P4_2/mbc", "cell": {"a": 11.565, "c": 6.998}, "sites": [["Pd", "8g", 0.1126, 0.6126, 0.25], ["Pd", "8h", 0.0451, 0.1307, 0], ["Pd", "8h", 0.2318, 0.3578, 0], ["Se", "8g", 0.4033, 0.9033, 0.25], ["Se", "16i", 0.1101, 0.823, 0.2248]]}}, "measured": ["Measured at 153 K: a = 11.565 Å and c = 6.998 Å (Zeitschrift für Kristallographie - New Crystal Structures 216, 485, 2001; COD 8101145). The relaxed volume is 5.1% larger. In the measured cell, the relaxed fractional coordinates put every atom within 0.01 Å of its measured place."], "notes_on_the_results": {"notes": ["Relaxed PdSe: space group P4_2/mbc, 48 atoms in the primitive cell, 20.50 Å³ per atom, 7.51 g/cm³", "Neighbours: Pd1 has 4 Se (2 at 2.47 and 2 at 2.48 Å) [PdSe₄ square, angles 81 to 94°]. Pd2 has 4 Se (2 at 2.49 and 2 at 2.51 Å) [PdSe₄ square, angles 80 to 102°]. Pd3 has 4 Se (2 at 2.44 and 2 at 2.49 Å) [PdSe₄ square, angles 80 to 93°]. Se1 has 4 Pd (2 at 2.44 and 2 at 2.47 Å). Se2 has 4 Pd (1 at 2.48, 2 at 2.49 and 1 at 2.51 Å). The shortest Pd–Pd distance is 3.24 Å.", "Formation energy: −0.356 eV per atom, from fcc Pd (space group Fm-3m, ferromagnetic in r²SCAN-L, unlike the real metal) and trigonal Se (space group P3_121).", "Magnetism: no moments survive from a start with parallel spins.", "Band gap (r²SCAN-L): 0.27 eV, indirect, from Γ to a point near k = (0.47, 0, 0.5). The least direct gap is 0.42 eV, at a point near k = (0.38, 0, 0.5). Here k is in the reciprocal axes of the conventional cell."]}, "run_times": {"this_calculation": ["The learned potential PET-MAD, first guess at the structure, which DFT may not use (48 atoms): 14 s on 4 vCPUs (AMD EPYC).", "VASP, r²SCAN-L single point, 3 runs (48 atoms): from 41 min (8 k-points, spin-polarised, light settings) to 49 min (32 k-points) on 16 vCPUs, summing to 2.2 h.", "The learned potential PET-OMat, finite-difference Hessian to precondition DFT's relaxation (48 atoms): 13 s on 4 vCPUs (Intel Xeon).", "VASP, r²SCAN-L relaxation (48 atoms, 12 k-points, 4 steps): 75 min on 16 vCPUs (AMD EPYC).", "VASP, r²SCAN-L single point with band energies (48 atoms, 24 k-points, bands at 54 k-points): 2.2 h on 16 vCPUs (Intel Xeon).", "Together these used 91 vCPU-hours."]}}